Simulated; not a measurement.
{"material": "amorphous Al₅₆Ta₂₅Sr₁₉ oxide", "family": "amorphous high-κ oxides", "design": {"base": "Al", "second": "Ta", "second_percent": 25, "third": "Sr", "third_percent": 19, "fourth": null, "fourth_percent": 0, "nitrogen": 0}, "nominal_atomic_percent": {"Al": 21.09, "O": 62.34, "Sr": 7.16, "Ta": 9.42}, "method": "The learned potential PET-MAD-S 1.6 cooled 6 melts of about 98 atoms (starting temperature 4100 to 4500 K) at 91 to 98 K/ps, with its pressure corrected to DFT's, to 45% of their starting temperature, and then to 300 K in a few ps. r²SCAN+rVV10 then relaxed each glass's atoms and volume at 0 K. Springs kept the hot anions from pairing. So fast a quench leaves more disorder than a real glass has, and the composition may really crystallise or unmix. VASP then calculated the cells in r²SCAN+rVV10 at one k-point, without spin. A cell counts as relaxed if no force is over 0.15 eV/Å. A learned potential proposes how the ions follow a strain or a field, and directions in which it slides are pinned. That can leave one cell's modulus a fifth too high. The moduli are Voigt's averages, an upper bound. Neighbours are counted within 1.32 times the cation's usual distance to its three nearest anions, and their means are over the cations. The mean bond length averages each kind of bond's median. The formation energy is from the elements' crystals and molecules, whose runs had their own cutoff and k-meshes, with no correction. The electrons' responses are plain r²SCAN's. The spectrum is of independent electrons on a finer mesh, with the empty bands raised by HSE06's shift. Tauc's line is fitted where α is 30,000 to 200,000 per cm, and no gap is given where it ends well below the cells' lowest transitions. The index is at 633 nm, from ε∞ in a finite field, with that spectrum's dispersion.", "check_against_measurements": {"summary": "Against measurements on dense films and bulk glasses of oxides and oxynitrides, this method's mean error, and its root-mean-square error in a change, were: density 1% low and 5% (45 cases); Young's modulus 18% low and 21% (29 cases); index 1% high and 3% (34 cases); dielectric constant κ 3% low and 37% (76 cases); Tauc gap 13% low and 23% (31 cases, and 1 with no value). Over amorphous materials of all sorts, they were 1% high and 2% for 50 bond lengths, and 1% high and 13% for 53 coordination numbers. No formation energy or thermal conductivity was compared.", "properties": {"density": {"bar": "met", "least_change_taken_as_resolved": "12%"}, "Young's modulus": {"bar": "missed, with an error in a change of 21% (23% among films), against a bar of 11% and 64% for predicting no change", "least_change_taken_as_resolved": "26%"}, "refractive index": {"bar": "missed, with an error in a change of 4.1% among films, against a bar of 3.5% and 19% for predicting no change", "least_change_taken_as_resolved": "7%"}, "dielectric constant κ": {"bar": "missed, with an error in a change of 37% (45% among films), against a bar of 15% and 90% for predicting no change", "least_change_taken_as_resolved": "57%"}, "Tauc gap": {"bar": "missed, with an error in a change of 23%, against a bar of 9% and 39% for predicting no change", "least_change_taken_as_resolved": "26%"}, "mean bond length": {"bar": "missed, with an error in a change of 2.7% among films, against a bar of 2% and 22% for predicting no change", "least_change_taken_as_resolved": "4%"}, "mean coordination number": {"bar": "missed, with an error in a change of 13% (15% among films), against a bar of 10% and 69% for predicting no change", "least_change_taken_as_resolved": "17%"}}}, "density_g_per_cm3": {"mean": 4.932, "standard_error": 0.044, "cells": 6}, "youngs_modulus_gpa": {"mean": 102.126, "standard_error": 1.447, "cells": 5}, "refractive_index": {"mean": 1.793, "standard_error": 0.007, "cells": 4}, "static_dielectric_constant": {"mean": 10.644, "standard_error": 0.383, "cells": 4}, "tauc_gap_ev": {"mean": 5.251, "standard_error": 0.069, "cells": 4}, "mean_coordination": {"mean": 5.293, "standard_error": 0.036, "cells": 6}, "mean_bond_length_angstrom": {"mean": 2.052, "standard_error": 0.008, "cells": 6}, "formation_energy_ev_per_atom": {"mean": -3.208, "standard_error": 0.006, "cells": 6}, "reuss_lower_bound_on_youngs_modulus_gpa": 93.354, "neighbours": {"Al": {"O": {"number": 4.456, "median_distance_angstrom": 1.792}}, "O": {"Al": {"number": 1.518, "median_distance_angstrom": 1.792}, "Sr": {"number": 0.828, "median_distance_angstrom": 2.61}, "Ta": {"number": 0.856, "median_distance_angstrom": 1.972}}, "Sr": {"O": {"number": 7.238, "median_distance_angstrom": 2.61}}, "Ta": {"O": {"number": 5.709, "median_distance_angstrom": 1.972}}}, "spectrum": {"note": "Near and below the gap it includes the defect states that so fast a quench leaves.", "photon_energy_ev": [4.3, 4.8, 5.3, 5.8, 6.3, 6.8, 7.3, 7.8, 8.3], "epsilon_2": [0.0, 0.002, 0.054, 0.284, 0.903, 1.902, 2.71, 2.923, 2.734]}, "notes_on_the_results": {"remarks": ["Cell 6 gave no elastic constants. They came out unstable, which this method's noise can cause.", "HSE06's highest filled and lowest empty levels at Γ, which may be a defect's, lie 4.97, 4.91, 4.92, 5.38 eV apart in the cells. It puts the six levels on each side of the gap 1.14 eV further apart, on average, than r²SCAN does.", "Tauc's line is fitted to the cells' mean r²SCAN spectrum of independent electrons, raised by that much, where α is 30,000 to 200,000 cm⁻¹. α first reaches 10,000 cm⁻¹ at 5.45 eV and 100,000 cm⁻¹ at 6.20 eV.", "The cells' own indices are 1.802, 1.773, 1.806, 1.790, and those cells' mean density is 4.933 g/cm³."]}, "run_times": ["melt and quench on the learned potential PET-MAD-S 1.6 (with VASP's single points, to correct its pressure), 6 runs (98 to 99 atoms): 6,268 to 6,761 s each on 4 vCPUs (AMD EPYC).", "r²SCAN+rVV10 relaxation in VASP, 6 runs (98 to 99 atoms): 296 to 412 s each on 16 vCPUs (AMD EPYC, Intel Xeon).", "r²SCAN response to a field in VASP, 4 runs (98 to 99 atoms): 676 to 2,237 s each on 16 vCPUs (AMD EPYC, Intel Xeon).", "r²SCAN+rVV10 force constants in VASP, 4 runs (98 to 99 atoms): 638 to 703 s each on 16 vCPUs (AMD EPYC, Intel Xeon).", "r²SCAN+rVV10 elastic constants in VASP, 5 runs (98 to 99 atoms): 806 to 1,832 s each on 16 vCPUs (AMD EPYC, Intel Xeon).", "HSE06 levels in VASP, 4 runs (98 to 99 atoms): 143 to 270 s each on 16 vCPUs (AMD EPYC, Intel Xeon).", "r²SCAN optical spectrum in VASP, 4 runs (98 to 99 atoms): 447 to 974 s each on 16 vCPUs (AMD EPYC, Intel Xeon).", "r²SCAN+rVV10 elastic constants in VASP, with no result: 1,029 s on 16 vCPUs (Intel Xeon)."]}